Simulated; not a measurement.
{"formula": "NbFeIrGa", "space_group": "F-43m", "property": "magnetic ground state among collinear orders", "method": {"name": "r²SCAN", "program": "dft", "known_error": "On metals of V to Ni other than oxides and halides in our tests, it told rightly whether a magnet has a net moment or is an antiferromagnet in 82 of 96, made strong magnets' net moments 14% too large on average, and gave moments to 13 of 22 that have no magnetic order. Its competing phases and elements may have used any of our builds. Put on one zero, their energies agreed within 0.13 meV per atom in nine of ten, but about one magnetic run in fifty ended in another state."}, "notes": ["The moments are spins alone, and a site's is that within a sphere whose radius is about 0.4 of its atom's shortest bond.", "The values with spin–orbit coupling rest on a further run, with no atom moved and the spins started along c. All the others leave it out.", "r²SCAN puts the magnetic metals Cr, Fe and Co too low in energy beside many of their compounds, so one that has been made can seem unstable, most of all where that element is among its competing phases.", "Plain r²SCAN's moments in the antiferromagnetic metals that we tested were about right where the measured ones are large, but 1 to 2 μB too high where those are about 2 μB or less. Plain r²SCAN also gives moments, small or large, to many metals that have no magnetic order."], "caution": "Some of these results are doubtful; see the notes after them.", "values": {"magnetic_order": "antiferromagnetic", "kind_of_order_is_decided_in_this_method": true, "net_moment_μB_per_formula_unit": 0.0, "site_moments_μB": {"Fe": [2.31, -2.31], "Ir": [0.11, -0.11]}, "with_spin_orbit": {"sizes_of_spin_moments_μB": {"Fe": 2.32}}, "without_it_on_the_same_k_points": {"sizes_of_spin_moments_μB": {"Fe": 2.31}}, "list_of_orders": [{"order": "the ground state's order (spins opposed in 2/3 of the Fe–Fe pairs at 4.33 Å and none at 6.12 Å)", "energy_meV_per_magnetic_atom": -204}, {"order": "spins opposed in 2/3 of the Fe–Fe pairs at 4.33 Å and 1/3 at 6.12 Å", "energy_meV_per_magnetic_atom": -165}, {"order": "spins opposed in half of the Fe–Fe pairs at 4.33 Å and all at 6.12 Å", "energy_meV_per_magnetic_atom": -13.5}, {"order": "parallel spins (1.5 μB on Fe)", "energy_meV_per_magnetic_atom": 0}]}, "structure": {"cell": {"a": 6.139}, "sites": [["Nb", "4a", 0, 0, 0], ["Fe", "4c", 0.25, 0.25, 0.25], ["Ir", "4d", 0.75, 0.75, 0.75], ["Ga", "4b", 0.5, 0.5, 0.5]], "relaxed_in": "r²SCAN", "starting_structure": "a calculated one from the Open Quantum Materials Database"}, "ground_state": {"method": "r²SCAN", "program": "dft", "energy_above_hull_meV_per_atom": 72}, "notes_on_the_results": {"notes": ["By their coarse meshes of k-points, the list's energies can be several meV off.", "Spins are opposed in 2/3 of the Fe–Fe pairs at 4.34 Å and in none at 6.14 Å. The spins form alternating (100) layers, 3.1 Å apart.", "This is the lowest state found from nine collinear starts. The list's distances and energies, per Fe, are from rougher runs with fewer k-points, on the structure relaxed from parallel spins. With the two compared states relaxed and with the full k-points, this state lies 209 meV per Fe below parallel spins. The list leaves out the state without moments, which lies at +553.", "In its magnetic order, a distortion strains the crystal by up to 1.9%, which is averaged out in the structure that is given."]}}